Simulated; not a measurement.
{"formula": "CsAgBeCl4", "space_group": "P2_1/m", "property": "effective masses", "method": {"name": "r²SCAN+rVV10 without spin–orbit coupling or phonons, as the bare bands' conductivity masses, averaged over each edge's carriers at 300 K", "program": "The DFT code and BoltzTraP2 26.3.1", "known_error": "In our tests against HSE06 with spin–orbit coupling, r²SCAN's mean masses were 8% off for the electrons of 12 semiconductors and 13% off for the holes of nine, which were mostly too light."}, "notes": ["A carrier's mass is the harmonic mean over directions.", "The distance to the next band is the least at one k-point, among the states within 0.1 eV of the edge.", "Values are capped at 50 mₑ. A heavier mass is only rough, and the interpolation's noise can make it far too light.", "Coordinates of k are in the reciprocal axes of the conventional cell.", "The remaining notes are on the crystal's structure and ground state.", "r²SCAN+rVV10 puts Cu's and Ag's filled d levels too high, so such a compound's gap is typically 1 to 2 eV too narrow, and can close."], "caution": "Some of these results are doubtful; see the notes after them.", "structure": {"cell": {"a": 5.848, "b": 6.928, "c": 9.014, "beta": 106.43}, "sites": [["Cs", "2e", 0.2355, 0.25, 0.3972], ["Ag", "2e", 0.6544, 0.25, 0.9866], ["Be", "2e", 0.1411, 0.25, 0.7968], ["Cl", "2e", 0.0987, 0.25, 0.0099], ["Cl", "2e", 0.8339, 0.25, 0.628], ["Cl", "4f", 0.3412, 0.0122, 0.777]], "relaxed_in": "r²SCAN+rVV10", "starting_structure": "a calculated one from the Alexandria database"}, "values": {"electron_mass_mₑ": 0.55, "electron_masses_by_direction_mₑ": {"at 4° from a": 0.45, "along b": 0.49, "at 4° from the normal to the ab plane": 0.83}, "electron_density_of_states_mass_mₑ": 0.54, "effective_density_of_conduction_states_at_300_K_per_cm3": 1e+19, "conduction_bottom_at": "Γ", "distance_to_the_next_conduction_band_eV": 0.55, "hole_mass_mₑ": 2.4, "hole_masses_by_direction_mₑ": {"along a": 0.95, "along b": 5.5, "normal to the ab plane": "over 50"}, "hole_density_of_states_mass_mₑ": 7.7, "effective_density_of_valence_states_at_300_K_per_cm3": 5.4e+20, "valence_top_at": "near k = (0.5, 0.34, 0)", "distance_to_the_next_valence_band_eV": 0.0}, "ground_state": {"method": "r²SCAN+rVV10", "program": "dft", "energy_above_hull_meV_per_atom": 10, "magnetic_order": "none"}, "notes_on_the_results": {"notes": ["Holes, whose edge lies at a point near k = (0.5, 0.34, 0): 0.95 mₑ along a, 5.47 along b and 100 normal to the ab plane, with a harmonic mean of 2.41. Their density-of-states mass, with all bands and valleys, is 7.74 mₑ. At the edge's own wavevector, the next band lies 0.04 eV lower. Among the states within 0.1 eV of the edge, that vertical distance falls to zero.", "HSE06 puts the valence top at zone-boundary point k = (0.5, 0.5, −0.5), so the holes' masses may differ from these."]}, "run_times": {"this_property": ["r²SCAN+rVV10 single point with band energies, 6 runs (14 atoms, 30 k-points): from 8 s (bands at 52 k-points) to 22 s (bands at 320 k-points) on 16 vCPUs (Intel Xeon), summing to 94 s.", "r²SCAN+rVV10 single point with band energies (14 atoms, 30 k-points, bands at 1 k-point): 7 s on 4 vCPUs (AMD EPYC).", "BoltzTraP2, band interpolation and Boltzmann transport (14 atoms, 5 bands, 589 irreducible k-points): 17 s on 4 vCPUs (Intel Xeon).", "Together these used 27 vCPU-minutes."]}}